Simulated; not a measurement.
{"formula": "BaCu2Si2", "space_group": "Cmcm", "property": "optical response and colour of a metal", "method": {"name": "r²SCAN", "program": "dft", "known_error": "In our tests on 21 metals, its reflectance near 633 nm missed the measured one by 4 percentage points in the median, but by 19 to 28 in copper, TiN and AuAl₂, and in an earlier test by 38 in VN."}, "notes": ["The spectrum is that of independent particles, without local fields or spin–orbit coupling. The free electrons' damping isn't calculated, but taken as 0.1 eV. The transitions between bands are smeared by 0.1 eV, and their lifetimes, which would smooth peaks and dips, are left out.", "A reflectance is a flat surface's at normal incidence, and the colour is that of its mirror reflection in daylight. They and ε are means over polarisations. The film is free-standing and has that mean ε, and the sunlight is AM1.5G. The sphere is far smaller than the wavelength, and a value for a range is a mean over photon energy.", "r²SCAN puts the filled d bands of Cu too high, so any transitions from them begin too low, in a true metal by some tenths of an eV.", "The lowest plasmon is taken as the first energy at which ε₁ rises through zero with an ε₂ under 2, or under 5 if that zero is sharp. The strongest peak of energy loss can lie far higher. Over 8 eV ε₁ often grazes zero, so the plasmon can be many eV wide, and another zero could have counted. Its energy hasn't been tested against measurement."], "structure": {"cell": {"a": 6.506, "b": 5.376, "c": 11.873}, "sites": [["Ba", "4c", 0, 0.1949, 0.25], ["Cu", "8e", 0.1967, 0, 0], ["Si", "8f", 0, 0.3294, 0.5757]], "relaxed_in": "r²SCAN", "starting_structure": "a calculated one from the Alexandria database"}, "values": {"unscreened_plasma_energy_of_free_electrons_eV": 4.24, "least_unscreened_plasma_energy_over_polarisations_eV": 3.02, "polarisation_of_plasmon_and_onset": "along b", "lowest_plasmon_eV": 12.11, "interband_onset_eV": null, "reflectance_percent": {"450 nm": 44, "550 nm": 47, "633 nm": 53, "650 nm": 54}, "permittivity_at_633_nm": {"ε1": -4.0, "ε2": 15}, "interband_ε2": {"0.5 eV": 29, "0.75 eV": 15, "1 eV": 13, "1.25 eV": 13, "1.5 eV": 19, "2 eV": 14, "3 eV": 10, "5 eV": 6.0}, "plasmonic_quality_−ε1/ε2_at_633_nm": 0.26, "colour_CIELAB": {"L*": 75, "a*": 3, "b*": 4, "C*": 5}, "sunlight_absorbed_by_an_opaque_piece_percent": 48, "daylight_through_a_10_nm_film_percent": 35, "width_of_hyperbolic_range_eV": 0.0, "absorption_of_a_small_sphere_in_water_um2_per_um3": {"400 to 700 nm": 20, "700 to 1350 nm": 6.8}, "mean_interband_ε2_from_800_to_2500_nm": 16}, "ground_state": {"method": "r²SCAN", "program": "dft", "energy_above_hull_meV_per_atom": 63, "magnetic_order": "none"}, "notes_on_the_results": {"notes": ["The free electrons' plasma energy is 4.24 eV (4.2 along a, 5.2 along b and 3.0 along c). The plasmon is given for light polarised along b, where the crystal conducts best. That polarisation's ε₁ first rises through zero at 1.28 eV, but with an ε₂ of 19 that is too damped to count as a plasmon. The lowest zero that is sharp, or has little loss, is the plasmon at 12.11 eV.", "Up to 8 eV, the mean ε₂ of the transitions between bands has a local peak of 24 at 1.7 eV. For light polarised along b, the ε₂ of the transitions between bands is already over 1 at 0.3 eV, the lowest energy that is looked at, so no onset is given. A clear window, in which it stays under 1 just above the plasmon, is looked for only where the plasmon lies under 5 eV.", "At 633 nm, by axis, ε is −5.3 + 20i along a, −9.8 + 17i along b and 3.1 + 9.0i along c. Depending on the polarisation, it reflects 59% along a, 65% along b and 35% along c, a contrast of 29 points by the unrounded values.", "The absorption of a small sphere of it in water has no strong, clear peak between 0.5 and 5 eV, but rises to 81 μm² per μm³ by 5 eV. The sphere's plasmon needs ε₁ near −3.5 and a small ε₂.", "From 1.61 eV to 3.19 eV, ε₁ is negative for one polarisation and positive for another, and that is the widest of several such stretches. But to count as hyperbolic it has to be larger in size than ε₂ in both, and no such range is 0.05 eV wide. Within that stretch it comes nearest at 2.64 eV, where ε is −0.77 + 9.4i along a, −5.7 + 9.7i along b and 7.6 + 9.3i along c."]}, "run_times": {"this_property": ["r²SCAN single point with independent-particle optics (10 atoms, 300 k-points, 75-point k-mesh for the optics, 128 bands, k·p interpolation between the k-points): 78 s on 4 vCPUs (AMD EPYC)."]}}